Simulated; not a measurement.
{"formula": "Ag2HgF6", "space_group": "P-1", "property": "Bader charges", "method": {"name": "r²SCAN+rVV10, with Bader's analysis of the density", "program": "our DFT code", "known_error": "In our tests on over 100 crystals, our DFT code's and VASP's mean charges of an element differed by 0.01 e in the median, and by about 0.3 e at most, in perchlorates, where our DFT code's match a calculation with all the electrons."}, "notes": ["A Bader charge is not an oxidation state: in a salt it's usually smaller, and in an alloy it also counts how the atoms share the space.", "Our own script averages the atoms' charges, and gives any maximum of the density on a bond between two like atoms of a non-metal or metalloid to those atoms.", "The values leave out spin–orbit coupling.", "The remaining notes are on the crystal's structure and ground state.", "Without a U, the gap in r²SCAN+rVV10 of a compound with moments on an open d shell can be several times too narrow.", "r²SCAN+rVV10 can choose the wrong magnetic order, or give one to a crystal that really has none."], "values": {"mean_charges_e": {"Ag": 1.27, "Hg": 1.36, "F": -0.65}, "mean_basin_volumes_Å3": {"Ag": 15.5, "Hg": 17.9, "F": 13.3}}, "structure": {"cell": {"a": 4.119, "b": 5.575, "c": 6.473, "alpha": 111.64, "beta": 106.82, "gamma": 95.2}, "sites": [["Ag", "2i", 0.382, 0.2892, 0.6735], ["Hg", "1a", 0, 0, 0], ["F", "2i", 0.129, 0.7834, 0.3335], ["F", "2i", 0.2189, 0.31, 0.3456], ["F", "2i", 0.4724, 0.7551, 0.0104]], "relaxed_in": "r²SCAN+rVV10", "starting_structure": "a calculated one from the Alexandria database"}, "ground_state": {"method": "r²SCAN+rVV10", "program": "our DFT code", "energy_above_hull_meV_per_atom": 51, "magnetic_order": "antiferromagnetic"}, "notes_on_the_results": {"notes": ["The remaining notes are on the crystal's structure and ground state.", "The crystal's relaxation began in space group C2/m with 9 atoms in the primitive cell, and didn't keep that symmetry."]}, "run_times": {"this_property": ["Our DFT code, r²SCAN+rVV10 single point with Bader charges (18 atoms, 240 k-points, spin-polarised): 4.3 min on 16 vCPUs (Intel Xeon)."]}}